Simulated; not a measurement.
{"formula": "MgHfCoRh", "space_group": "F-43m", "property": "magnetic moments under pressure", "method": {"name": "r²SCAN, from cells of slightly less and more volume with the shape and atoms relaxed, at 0 K", "program": "dft", "known_error": "In our tests of r²SCAN on three strongly magnetic metals, the net moment's fall with pressure was within 12% of the measured one in two of them, but three times too small in YFe₂, and in 29 crystals whose d ln m/d ln V was 1 or more, another meta-GGA found no magnetic order in half, and typically differed by a factor of two in the rest."}, "notes": ["The values leave out spin–orbit coupling.", "The remaining notes are on the crystal's structure and ground state.", "r²SCAN puts the magnetic metals Cr, Fe and Co too low in energy beside many of their compounds, so one that has been made can seem unstable, most of all where that element is among its competing phases.", "A non-collinear magnetic order, of which none was calculated, may be lower.", "r²SCAN can give a metal moments that are too large, or that the real one lacks, and can choose the wrong order."], "caution": "The crystal's structure or ground state is in some doubt; see the notes after the results.", "values": {"log_moment_slope_with_log_volume": 2.97, "hydrostatic_bulk_modulus_GPa": 137}, "structure": {"cell": {"a": 6.256}, "sites": [["Mg", "4a", 0, 0, 0], ["Hf", "4b", 0.5, 0.5, 0.5], ["Co", "4c", 0.25, 0.25, 0.25], ["Rh", "4d", 0.75, 0.75, 0.75]], "relaxed_in": "r²SCAN", "starting_structure": "a calculated one from the Alexandria database"}, "ground_state": {"method": "r²SCAN", "program": "dft", "energy_above_hull_meV_per_atom": 71, "magnetic_order": "antiferromagnetic"}, "notes_on_the_results": {"notes": ["With 2% less and more volume (steps of 0.02 in ln V), and the shape and atoms relaxed, in the same magnetic order, the pressure changes by +2.86 and −2.64 GPa, which is a bulk modulus of 137 GPa.", "The integral of the spin density's size, which is 0.46 μB per atom, changes by −6.24% when squeezed and by +5.62% when stretched, so d ln m/d ln V is 2.97.", "The remaining notes are on the crystal's structure and ground state.", "In its magnetic order, a distortion strains the crystal by up to 0.5%, which is averaged out in the structure that is given."]}, "run_times": {"this_property": ["r²SCAN relaxation in a fixed cell, 5 runs (8 atoms, 720 k-points, spin-polarised, 1 step): 19 to 42 s each on 16 vCPUs, summing to 2.7 min."]}}